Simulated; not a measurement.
{"formula": "Fe3Rh2Pt3", "space_group": "Immm", "property": "Bader charges", "method": {"name": "r²SCAN, with Bader's analysis of the density", "program": "our DFT code", "known_error": "In our tests on over 100 crystals, our DFT code's and VASP's mean charges of an element differed by 0.01 e in the median, and by about 0.3 e at most, in perchlorates, where our DFT code's match a calculation with all the electrons."}, "notes": ["A Bader charge is not an oxidation state: in a salt it's usually smaller, and in an alloy it also counts how the atoms share the space.", "Our own script averages the atoms' charges, and gives any maximum of the density on a bond between two like atoms of a non-metal or metalloid to those atoms.", "Electrons between the atoms, as in an electride, count as an atom's unless the density has a maximum there.", "The values leave out spin–orbit coupling.", "The remaining notes are on the crystal's structure and ground state.", "r²SCAN puts the magnetic metals Cr, Fe and Co too low in energy beside many of their compounds, so one that has been made can seem unstable, most of all where that element is among its competing phases.", "r²SCAN can give a metal moments that are too large, or that the real one lacks, and can choose the wrong order."], "values": {"mean_charges_e": {"Fe": 0.83, "Rh": -0.18, "Pt": -0.71}, "mean_basin_volumes_Å3": {"Fe": 10.0, "Rh": 14.5, "Pt": 17.7}}, "structure": {"cell": {"a": 3.704, "b": 3.905, "c": 15.503}, "sites": [["Fe", "2a", 0, 0, 0], ["Fe", "4j", 0.5, 0, 0.3686], ["Rh", "4i", 0, 0, 0.2531], ["Pt", "2c", 0.5, 0.5, 0], ["Pt", "4j", 0.5, 0, 0.1227]], "relaxed_in": "r²SCAN", "starting_structure": "a calculated one from the Alexandria database"}, "ground_state": {"method": "r²SCAN", "program": "our DFT code", "energy_above_hull_meV_per_atom": 39, "magnetic_order": "ferromagnetic"}, "run_times": {"this_property": ["Our DFT code, r²SCAN single point with Bader charges (8 atoms, 1,600 k-points, spin-polarised): 83 s on 16 vCPUs (AMD EPYC)."]}}